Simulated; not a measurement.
{"formula": "Ba2BiGa11O20", "space_group": "Cm", "property": "effective masses", "method": {"name": "r²SCAN without spin–orbit coupling or phonons, as the bare bands' conductivity masses, averaged over each edge's carriers at 300 K", "program": "The DFT code and BoltzTraP2 26.3.1"}, "notes": ["A carrier's mass is the harmonic mean over directions.", "The distance to the next band is the least at one k-point, among the states within 0.1 eV of the edge.", "Spin–orbit coupling on its heavy atoms can change the masses markedly.", "Coordinates of k are in the reciprocal axes of the conventional cell.", "The remaining notes are on the crystal's structure and ground state.", "With spin–orbit coupling a gap in r²SCAN is usually too narrow, so it needn't be nearer the real one than the gap without."], "caution": "Some of these results are doubtful; see the notes after them.", "values": {"electron_mass_mₑ": 0.78, "electron_masses_by_direction_mₑ": {"at 7° from the normal to the ab plane": 0.53, "at 7° from a": 0.77, "along b": 1.5}, "electron_density_of_states_mass_mₑ": 0.77, "effective_density_of_conduction_states_at_300_K_per_cm3": 1.7e+19, "conduction_bottom_at": "Γ", "distance_to_the_next_conduction_band_eV": 0.42, "hole_mass_mₑ": 13, "hole_masses_by_direction_mₑ": {"at 23° from the normal to the ab plane": 11, "along b": 13, "at 8° from [10−1]": 18}, "hole_density_of_states_mass_mₑ": 14, "effective_density_of_valence_states_at_300_K_per_cm3": 1.2e+21, "valence_top_at": "Γ", "distance_to_the_next_valence_band_eV": 0.0}, "structure": {"cell": {"a": 15.676, "b": 11.733, "c": 5.117, "beta": 107.85}, "sites": [["Ba", "2a", -0.0015, 0, 0.0011], ["Ba", "2a", 0.2834, 0, 0.2497], ["Bi", "2a", 0.5721, 0, 0.6079], ["Ga", "2a", 0.7787, 0, 0.2637], ["Ga", "4b", 0.1376, 0.1376, 0.5957], ["Ga", "4b", 0.1493, 0.287, 0.0948], ["Ga", "4b", 0.2831, 0.3648, 0.7538], ["Ga", "4b", 0.4202, 0.2889, 0.4097], ["Ga", "4b", 0.4309, 0.1378, 0.9078], ["O", "2a", 0.1896, 0, 0.7205], ["O", "2a", 0.3872, 0, 0.7642], ["O", "2a", 0.7068, 0, 0.8669], ["O", "2a", 0.8423, 0, 0.6499], ["O", "4b", 0.0211, 0.133, 0.5879], ["O", "4b", 0.0479, 0.3679, 0.8837], ["O", "4b", 0.138, 0.1471, 0.2362], ["O", "4b", 0.2039, 0.2492, 0.8313], ["O", "4b", 0.2044, 0.3822, 0.3748], ["O", "4b", 0.3492, 0.3821, 0.1419], ["O", "4b", 0.3672, 0.2525, 0.6812], ["O", "4b", 0.4325, 0.1481, 0.2639]], "relaxed_in": "r²SCAN", "starting_structure": "a calculated one from the Materials Project"}, "ground_state": {"method": "r²SCAN", "program": "dft", "energy_above_hull_meV_per_atom": 7, "magnetic_order": "none"}, "notes_on_the_results": {"notes": ["With spin–orbit coupling the conduction bottom is at a point near k = (0, 0.33, 0), so the electrons' masses may differ from these.", "With spin–orbit coupling the valence top is at a point near k = (0.06, 0.17, −0.06), so the holes' masses may differ from these.", "The remaining notes are on the crystal's structure and ground state.", "The ground state's band edges weren't searched for again with spin–orbit coupling, so its gap with that may be too wide.", "Without spin–orbit coupling, a wide gap in r²SCAN of an oxide of Bi is typically within about 10% of the measured edge of absorption."], "on_the_method": {"known_error": "We have no test on bands as narrow as its holes', whose masses depend strongly on the functional, and whose real carriers often hop as small polarons."}}, "run_times": {"this_property": ["r²SCAN single point with band energies, 5 runs (34 atoms, 24 k-points): from 31 s (bands at 42 k-points) to 2.9 min (bands at 320 k-points) on 16 vCPUs (AMD EPYC), summing to 9.9 min.", "r²SCAN single point with band energies (34 atoms, 24 k-points, bands at 1 k-point): 25 s on 4 vCPUs (AMD EPYC).", "BoltzTraP2, band interpolation and Boltzmann transport (34 atoms, 11 bands, 433 irreducible k-points): 6 s on 4 vCPUs (AMD EPYC).", "Together these used 2.7 vCPU-hours."]}}